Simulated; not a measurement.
{"formula": "V3Ge", "space_group": "P4/mmm", "property": "electric field gradients and quadrupole couplings", "method": {"name": "r²SCAN", "program": "dft", "known_error": "In our tests on 74 crystals, none a known magnet or with a U, 83 quadrupole couplings lay typically 10% from the measured ones, but small ones can be far off, and in four salts with nearly degenerate d orbitals Fe's Mössbauer splittings were mostly 1.6 to 3 times too large."}, "notes": ["The gradients are for atoms at rest. Vzz is the tensor's principal value of largest size. A coupling is the size of eQVzz/h, for the isotope's tabulated quadrupole moment Q (Stone, IAEA, INDC(NDS)-0833, 2021). A site's number counts its element's sites in the structure's order.", "The gradients are those of the magnetic state, whose order, uneven filling of the orbitals or slight distortion can give a site a gradient or an asymmetry that the structure's symmetry forbids. Where it makes a site's atoms differ, the largest is given. An NQR line leaves out the hyperfine field of that order, which would split it.", "The remaining notes are on the crystal's structure and ground state.", "r²SCAN can give a metal moments that are too large, or that the real one lacks, and can choose the wrong order."], "caution": "Some of these results are doubtful; see the notes after them.", "values": {"sites": {"V1": {"Vzz_1e21_V_per_m2": -4.12, "asymmetry": 0.0, "Vzz_axis": "along c", "isotope": "51V", "quadrupole_coupling_size_MHz": 5.18, "highest_NQR_line_MHz": 1.11}, "V2": {"Vzz_1e21_V_per_m2": -5.84, "asymmetry": 0.5, "Vzz_axis": "at right angles to c", "isotope": "51V", "quadrupole_coupling_size_MHz": 7.34, "highest_NQR_line_MHz": 1.53}, "Ge": {"Vzz_1e21_V_per_m2": 2.51, "asymmetry": 0.0, "isotope": "73Ge", "quadrupole_coupling_size_MHz": 11.9, "highest_NQR_line_MHz": 1.98}}}, "structure": {"cell": {"a": 4.032, "c": 3.304}, "sites": [["V", "1a", 0, 0, 0], ["V", "2e", 0, 0.5, 0.5], ["Ge", "1c", 0.5, 0.5, 0]], "relaxed_in": "r²SCAN", "starting_structure": "a calculated one from the Alexandria database"}, "ground_state": {"method": "r²SCAN", "program": "dft", "energy_above_hull_meV_per_atom": 80, "magnetic_order": "antiferromagnetic"}, "notes_on_the_results": {"notes": ["By Löwdin's projections, V1's d orbitals hold 4.04 electrons, and dxy + dx²−y² − (dxz + dyz)/2 − dz² is −0.12, with z along the axis of Vzz; V2's d orbitals hold 4.03 electrons, and dxy + dx²−y² − (dxz + dyz)/2 − dz² is −0.21, with z along the axis of Vzz. These counts move charge from anions to cations, so they compare only between sites with like neighbours, and to about 0.03 electron. A positive imbalance makes Vzz more positive, but uneven p orbitals, which aren't counted, often outweigh it.", "At Ge, a coarser mesh of k-points may change the gradient by up to a quarter, or by 0.04 × 10²¹ V/m² where it is small.", "The remaining notes are on the crystal's structure and ground state.", "The crystal lies 80 meV per atom above another structure of this formula, a measured one (COD 1538974) in space group Pm-3n."]}, "run_times": {"this_property": ["r²SCAN single point with electric field gradients, 2 runs (8 atoms, spin-polarised): 14 s (1,694 k-points) and 37 s (3,600 k-points) on 16 vCPUs (AMD EPYC).", "r²SCAN single point (8 atoms, 1,960 k-points, spin-polarised): 38 s on 16 vCPUs (AMD EPYC).", "Together these used 24 vCPU-minutes."]}}